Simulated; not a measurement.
{"formula": "Cs2NpSnTe4", "space_group": "P2/m", "property": "band gap", "method": {"name": "HSE06, without phonons or spin–orbit coupling", "program": "dft", "known_error": "We have no test on such magnets, and in our tests on four magnetic dioxides of actinides HSE06 missed the measured gap by 0.3 eV on average."}, "notes": ["Whether the gap is direct is judged in the zone of the magnetic cell, which is twice as large as the crystal's primitive cell and folds its bands.", "Spin–orbit coupling, which is left out, splits a partly filled f shell, and may change this gap markedly.", "The remaining notes are on the crystal's structure and ground state.", "A partly filled 5f shell has several states in r²SCAN, and a calculation can end in one that is up to 0.1 eV per atom above the lowest, with another gap and another ranking of the magnetic orders.", "The ground state's moments on neptunium are the spins alone, without the orbital moments that spin–orbit coupling brings. The real moments on neptunium, and their order, may be quite different, or they may vanish.", "r²SCAN+rVV10 can choose the wrong magnetic order, or give one to a crystal that really has none."], "values": {"band_gap_eV": 0.53, "gap_type": "direct", "least_direct_gap_eV": 0.53, "band_gap_with_spin_orbit_eV": null}, "structure": {"cell": {"a": 8.035, "b": 4.588, "c": 9.091, "beta": 106.37}, "sites": [["Cs", "1a", 0, 0, 0], ["Cs", "1e", 0.5, 0.5, 0], ["Np", "1f", 0, 0.5, 0.5], ["Sn", "1g", 0.5, 0, 0.5], ["Te", "2m", 0.2227, 0, 0.6887], ["Te", "2n", 0.258, 0.5, 0.3115]], "relaxed_in": "r²SCAN+rVV10", "starting_structure": "a calculated one from the Alexandria database"}, "ground_state": {"method": "r²SCAN+rVV10", "program": "dft", "energy_above_hull_meV_per_atom": 54, "band_gap_eV": 0.27, "band_gap_with_spin_orbit_eV": 0.25, "magnetic_order": "antiferromagnetic"}, "notes_on_the_results": {"notes": ["HSE06 with spin–orbit coupling isn't set up here for magnets. The change that the coupling makes in r²SCAN+rVV10 would leave a gap of 0.52 eV, but what it does to this partly filled shell there needn't hold in HSE06."]}, "run_times": {"this_property": ["HSE06 single point with band energies, 3 runs (16 atoms, 12 k-points, spin-polarised): from 20 min to 21 min (both of those: bands at 8 k-points) on 32 vCPUs (Intel Xeon), summing to 62 min.", "PBEsol+U single point, with its SCF unconverged (16 atoms, 6 k-points, spin-polarised): 94 s on 4 vCPUs (Intel Xeon).", "PBEsol+U single point, 2 runs (16 atoms, 6 k-points, spin-polarised): 51 s to 6.2 min each on 4 vCPUs (Intel Xeon).", "PBEsol+U search for the lowest filling of the orbitals (16 atoms, 6 k-points, spin-polarised, light settings): 12 min on 4 vCPUs (Intel Xeon).", "Together these used 34 vCPU-hours."]}}